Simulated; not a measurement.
{"material": "amorphous SiO₂/largely crystalline HfO₂ with an oxide layer of 50% Mo and 50% Ta", "family": "dipole layers between amorphous silica and largely crystalline hafnia", "design": {"dopant": "Mo", "codopant": "Ta", "share": 50}, "added_cations_1e14_per_cm2": {"Mo": 3.63, "Ta": 3.63}, "method": "Learned potentials made this structure. NEP89 quenched the two films, and PET-MAD relaxed them, and then, with every mass set to 25 u, melted the middle of the stack at 5000 K, held it at 3200 K for 4.5 ps, cooled it to 1400 K in 9 ps and then to 100 K, and relaxed it. r²SCAN at 500 eV (PAW, Γ point, dipole correction) then relaxed it for up to 12 steps, towards 0.12 eV/Å. Atoms tagged 0 stayed where the potentials put them, and those tagged 2 moved as one body. The undoped stacks' and crystalline oxides' values were calculated beforehand in the DFT code, with the same PAW files. A threshold shift is the vacuum step of a blank, which is the same stack with a layer of HfO₂, less this stack's.", "check_against_measurements": "This method missed its check: for six elements, differences between mean shifts were 0.32 V off, where 0.25 was allowed and predicting no change gives 0.44. That supports a large change's direction, and not its size. The other quantities are unchecked. No measured shift was compared for Mo.", "limits": "There is no silicon channel, gate metal or fixed charge, and the layer was put at the interface by hand. The potentials have no explicit long-range electrostatics. PET-MAD's energies favour large dipoles more than r²SCAN's do, so it probably exaggerates differences between layers. The slab's free faces can set its gap. The melt's height is fixed by an assumed volume for each oxide, which the added thickness mostly repeats.", "note": "This is one small glass. Its step scatters from glass to glass by 0.6 to 1.2 V, depending on the layer, so only the mean of many is a prediction. A state's shares are as the DFT code divides it among the atoms, and another division would give other shares.", "zero_of_the_shifts": "The blank only adds HfO₂ to HfO₂, which should shift nothing, yet its vacuum step lies 0.26 ± 0.05 V from that of the stack with no layer, for an unknown cause. So the zero of these shifts is unsure by about that much, and those from the blank were mostly more negative than the measured ones.", "threshold_shift_of_all_cells_V": {"mean": -0.344, "standard_error": 0.074, "cells": 125, "mean_from_the_stack_with_no_layer": -0.078}, "r2SCAN": {"vacuum_step_hafnia_less_silica_eV": -1.817, "slab_gap_eV": 2.673, "highest_filled_state_shares": {"Si": 0.0, "O": 0.95, "Hf": 0.03, "Ta": 0.01, "Mo": 0.0}, "lowest_empty_state_shares": {"Si": 0.0, "O": 0.38, "Hf": 0.05, "Ta": 0.04, "Mo": 0.53}, "threshold_shift_V": 0.344, "largest_force_left_eV_per_angstrom": 0.116, "dopants": {"Mo": {"effective_coordination_number": 4.0, "oxygen_bond_angstrom": 1.795, "share_of_its_oxygens_on_Si": 0.06, "share_of_its_oxygens_on_Hf": 0.56}, "Ta": {"effective_coordination_number": 4.93, "oxygen_bond_angstrom": 1.923, "share_of_its_oxygens_on_Si": 0.24, "share_of_its_oxygens_on_Hf": 0.52}}, "Si_O_Si_bridges": 44, "oxygens_on_one_Si": 8, "O_O_bonds": 0}, "structure_from_the_learned_potentials": {"cell_angstrom": [10.5, 10.5, 30.0], "elements": "Si Si O O O O O Si O O Si O O O Si O O O Si O O Si Si O O O O Si O O O O Si O Si O Si O Si O O O O O Si O Si Si Si O O Si Si O O O O O O Si O O O O O Si O Si Si O Si O O O O Hf O Hf Hf Hf O O O O O O Hf Hf Hf O O O Hf Hf Hf O O O O O Hf O O O O Hf Hf O O Hf O Hf O O O Hf Hf O O O Hf Hf O O Hf O Hf Hf O Hf O Hf O O O O O O O O O O O O Ta Ta Mo O O O O O O O O O Mo O O O O O O O O Ta O O Mo O Mo O O Ta", "tags": "000111010100000011001001000110110001111011011111100000000101101100010110222122122112112112122112112122221111222212121212121111222122111111112222111111111111111111111111111111", "positions_angstrom": [[7.484, 8.54, 6.074], [7.099, 0.85, 6.062], [1.597, 6.34, 5.731], [6.433, 8.755, 11.328], [4.959, 4.105, 11.625], [8.48, 10.345, 11.374], [4.735, 9.194, 8.74], [1.1, 6.967, 14.667], [6.748, 2.186, 5.196], [0.445, 0.473, 10.645], [2.865, 2.581, 6.199], [6.34, 3.605, 7.306], [8.898, 7.745, 6.12], [1.711, 3.65, 5.762], [1.023, 4.974, 6.373], [5.766, 0.5, 6.962], [2.306, 4.566, 11.981], [7.654, 3.901, 11.885], [5.43, 6.338, 5.837], [4.28, 2.982, 5.558], [5.894, 0.703, 12.0], [6.027, 9.98, 8.212], [9.657, 0.68, 7.892], [9.819, 2.633, 11.381], [5.428, 6.012, 7.452], [2.886, 7.628, 7.688], [1.308, 4.886, 7.975], [3.626, 4.882, 11.096], [0.919, 6.142, 10.462], [9.919, 5.189, 6.181], [6.642, 0.213, 9.516], [9.038, 3.197, 13.996], [6.574, 5.019, 8.089], [10.076, 2.051, 8.687], [5.82, 3.424, 5.765], [1.536, 2.934, 9.928], [6.895, 10.284, 11.058], [10.3, 8.017, 14.737], [1.025, 5.585, 11.978], [6.456, 7.503, 5.408], [0.975, 0.164, 14.449], [10.107, 4.96, 12.406], [7.07, 8.876, 7.622], [1.399, 6.681, 13.114], [6.436, 4.741, 11.301], [6.532, 4.869, 9.685], [9.153, 3.643, 12.462], [0.699, 9.296, 15.26], [9.746, 9.881, 10.454], [3.097, 2.569, 7.798], [2.08, 8.963, 5.602], [1.762, 10.338, 6.432], [2.645, 7.499, 6.084], [8.332, 1.097, 7.082], [2.472, 10.2, 7.876], [7.482, 9.965, 5.262], [10.321, 6.966, 8.132], [1.961, 8.438, 9.673], [4.007, 6.961, 5.394], [0.599, 7.459, 9.568], [3.91, 6.497, 11.245], [2.395, 1.121, 5.678], [9.326, 9.986, 8.893], [3.44, 4.566, 9.526], [0.201, 0.15, 6.762], [9.241, 6.435, 7.01], [7.943, 5.784, 7.702], [0.231, 2.041, 10.199], [3.154, 8.936, 8.61], [10.104, 8.318, 10.574], [2.302, 3.733, 8.74], [5.884, 4.93, 5.11], [5.58, 4.184, 22.874], [5.582, 7.685, 22.868], [8.108, 0.691, 23.068], [2.973, 1.192, 17.973], [8.105, 7.689, 23.065], [4.324, 0.684, 24.451], [1.545, 4.25, 17.091], [9.573, 4.187, 24.463], [2.854, 7.681, 23.058], [6.417, 4.091, 15.498], [2.966, 0.038, 16.275], [0.333, 0.697, 22.87], [2.845, 3.156, 18.389], [8.184, 4.019, 19.917], [4.325, 4.182, 24.457], [5.326, 0.906, 20.662], [4.16, 8.932, 15.501], [5.613, 2.436, 24.831], [9.753, 2.232, 20.886], [0.329, 4.185, 22.88], [9.574, 7.688, 24.452], [2.726, 4.059, 20.166], [6.083, 4.294, 20.429], [3.174, 2.43, 24.886], [9.348, 10.494, 19.558], [2.367, 5.707, 18.457], [0.365, 9.439, 24.814], [0.684, 4.132, 19.3], [1.742, 9.435, 23.347], [0.331, 7.683, 22.87], [2.858, 0.688, 23.061], [3.175, 9.432, 24.872], [1.755, 5.743, 21.24], [0.703, 0.823, 20.649], [9.985, 4.416, 20.78], [3.904, 0.333, 19.474], [8.424, 5.943, 24.885], [9.577, 0.689, 24.455], [5.584, 0.695, 22.872], [1.738, 2.435, 23.36], [6.313, 9.498, 21.145], [5.613, 9.436, 24.819], [1.864, 2.436, 21.224], [6.99, 5.937, 23.357], [8.244, 1.958, 19.618], [8.105, 4.188, 23.077], [6.876, 2.309, 21.16], [3.175, 5.938, 24.883], [5.547, 7.719, 20.812], [6.992, 9.439, 23.355], [1.249, 0.849, 18.772], [6.555, 0.845, 19.022], [8.534, 3.415, 15.922], [1.209, 5.762, 15.688], [4.322, 7.682, 24.447], [1.737, 5.932, 23.359], [8.426, 9.438, 24.883], [0.805, 7.466, 20.783], [0.364, 5.939, 24.831], [6.989, 2.439, 23.362], [1.307, 9.449, 21.26], [0.159, 9.64, 16.73], [5.752, 7.346, 18.859], [8.344, 7.692, 18.19], [4.53, 2.878, 20.505], [8.37, 5.358, 16.658], [3.649, 7.938, 17.162], [6.692, 6.061, 21.252], [8.426, 2.437, 24.891], [5.613, 5.936, 24.823], [0.365, 2.434, 24.834], [2.854, 4.184, 23.074], [2.626, 1.192, 14.658], [3.79, 6.892, 18.656], [6.789, 0.749, 16.978], [5.595, 9.993, 16.496], [0.46, 8.152, 18.949], [5.017, 2.083, 17.115], [8.017, 2.344, 17.646], [10.32, 3.472, 16.648], [2.229, 2.47, 16.016], [2.087, 8.315, 15.084], [6.307, 4.934, 18.382], [3.735, 0.979, 10.303], [4.85, 3.408, 15.846], [8.133, 10.127, 17.151], [3.86, 9.207, 11.715], [6.421, 6.2, 12.031], [4.011, 10.435, 14.086], [3.757, 4.69, 16.318], [9.687, 6.377, 20.773], [3.541, 7.923, 20.183], [2.648, 1.458, 12.681], [9.587, 9.152, 18.216], [4.871, 7.805, 13.941], [4.36, 5.409, 20.105], [4.01, 0.482, 11.884], [4.247, 2.589, 14.393], [7.156, 6.332, 17.548], [6.211, 6.973, 16.293], [7.199, 1.565, 15.487], [5.15, 7.612, 12.134]]}, "structure_after_r2SCAN": {"cell_angstrom": [10.5, 10.5, 30.0], "elements": "Si Si O O O O O Si O O Si O O O Si O O O Si O O Si Si O O O O Si O O O O Si O Si O Si O Si O O O O O Si O Si Si Si O O Si Si O O O O O O Si O O O O O Si O Si Si O Si O O O O Hf O Hf Hf Hf O O O O O O Hf Hf Hf O O O Hf Hf Hf O O O O O Hf O O O O Hf Hf O O Hf O Hf O O O Hf Hf O O O Hf Hf O O Hf O Hf Hf O Hf O Hf O O O O O O O O O O O O Ta Ta Mo O O O O O O O O O Mo O O O O O O O O Ta O O Mo O Mo O O Ta", "tags": "000111010100000011001001000110110001111011011111100000000101101100010110222122122112112112122112112122221111222212121212121111222122111111112222111111111111111111111111111111", "positions_angstrom": [[7.484, 8.54, 6.074], [7.099, 0.85, 6.062], [1.597, 6.34, 5.731], [6.501, 8.772, 11.248], [4.999, 4.14, 11.608], [8.534, 10.373, 11.371], [4.735, 9.194, 8.74], [1.253, 7.094, 14.603], [6.748, 2.186, 5.196], [0.486, 0.483, 10.635], [2.865, 2.581, 6.199], [6.34, 3.605, 7.306], [8.898, 7.745, 6.12], [1.711, 3.65, 5.762], [1.023, 4.974, 6.373], [5.766, 0.5, 6.962], [2.362, 4.603, 11.957], [7.702, 3.948, 11.888], [5.43, 6.338, 5.837], [4.28, 2.982, 5.558], [5.99, 0.737, 11.961], [6.027, 9.98, 8.212], [9.657, 0.68, 7.892], [9.847, 2.664, 11.342], [5.428, 6.012, 7.452], [2.886, 7.628, 7.688], [1.308, 4.886, 7.975], [3.675, 4.918, 11.06], [0.971, 6.154, 10.425], [9.919, 5.189, 6.181], [6.681, 0.232, 9.484], [9.174, 3.228, 13.942], [6.574, 5.019, 8.089], [10.076, 2.051, 8.687], [5.82, 3.424, 5.765], [1.564, 2.938, 9.921], [6.961, 10.307, 11.018], [10.461, 8.15, 14.67], [1.086, 5.626, 11.946], [6.456, 7.503, 5.408], [1.156, 0.292, 14.338], [10.166, 5.01, 12.365], [7.07, 8.876, 7.622], [1.482, 6.742, 13.054], [6.478, 4.774, 11.295], [6.556, 4.876, 9.68], [9.217, 3.691, 12.417], [0.876, 9.43, 15.149], [9.79, 9.886, 10.451], [3.097, 2.569, 7.798], [2.08, 8.963, 5.602], [1.762, 10.338, 6.432], [2.645, 7.499, 6.084], [8.332, 1.097, 7.082], [2.472, 10.2, 7.876], [7.482, 9.965, 5.262], [10.321, 6.966, 8.132], [1.96, 8.458, 9.668], [4.007, 6.961, 5.394], [0.609, 7.47, 9.555], [3.959, 6.534, 11.18], [2.395, 1.121, 5.678], [9.354, 9.982, 8.896], [3.468, 4.575, 9.498], [0.201, 0.15, 6.762], [9.241, 6.435, 7.01], [7.943, 5.784, 7.702], [0.259, 2.047, 10.182], [3.154, 8.936, 8.61], [10.124, 8.319, 10.579], [2.317, 3.74, 8.732], [5.884, 4.93, 5.11], [5.813, 4.379, 22.745], [5.815, 7.88, 22.739], [8.34, 0.886, 22.94], [3.168, 1.343, 17.862], [8.338, 7.884, 22.936], [4.556, 0.879, 24.323], [1.732, 4.392, 17.029], [9.806, 4.382, 24.334], [3.086, 7.876, 22.93], [6.603, 4.224, 15.377], [3.148, 0.159, 16.175], [0.566, 0.892, 22.741], [3.061, 3.296, 18.307], [8.415, 4.2, 19.773], [4.558, 4.377, 24.328], [5.543, 1.099, 20.545], [4.345, 9.057, 15.4], [5.846, 2.631, 24.702], [9.981, 2.422, 20.756], [0.562, 4.379, 22.752], [9.806, 7.882, 24.323], [2.976, 4.231, 20.06], [6.338, 4.482, 20.319], [3.407, 2.625, 24.757], [9.559, 10.66, 19.478], [2.616, 5.858, 18.379], [0.598, 9.634, 24.686], [0.892, 4.312, 19.141], [1.975, 9.63, 23.218], [0.564, 7.878, 22.741], [3.09, 0.882, 22.932], [3.408, 9.627, 24.744], [2.005, 5.92, 21.11], [0.914, 0.999, 20.53], [10.218, 4.587, 20.643], [4.108, 0.521, 19.382], [8.657, 6.137, 24.756], [9.81, 0.883, 24.326], [5.817, 0.889, 22.743], [1.971, 2.629, 23.231], [6.565, 9.695, 21.029], [5.846, 9.63, 24.69], [2.076, 2.628, 21.095], [7.222, 6.132, 23.228], [8.463, 2.126, 19.505], [8.338, 4.383, 22.948], [7.115, 2.49, 21.041], [3.408, 6.132, 24.754], [5.805, 7.925, 20.683], [7.225, 9.634, 23.226], [1.442, 1.007, 18.652], [6.764, 1.012, 18.912], [8.728, 3.555, 15.853], [1.385, 5.918, 15.652], [4.555, 7.877, 24.318], [1.97, 6.127, 23.23], [8.659, 9.633, 24.754], [1.058, 7.646, 20.651], [0.597, 6.134, 24.702], [7.222, 2.633, 23.233], [1.557, 9.636, 21.133], [0.377, 9.798, 16.626], [6.033, 7.534, 18.741], [8.604, 7.848, 18.066], [4.774, 3.064, 20.41], [8.591, 5.505, 16.539], [3.871, 8.033, 17.032], [6.932, 6.251, 21.126], [8.659, 2.632, 24.762], [5.846, 6.131, 24.695], [0.598, 2.629, 24.705], [3.087, 4.378, 22.945], [2.803, 1.321, 14.572], [4.082, 7.002, 18.531], [6.978, 0.872, 16.879], [5.786, 10.119, 16.397], [0.701, 8.337, 18.834], [5.213, 2.221, 17.003], [8.208, 2.489, 17.539], [10.522, 3.597, 16.536], [2.415, 2.59, 15.951], [2.258, 8.444, 14.972], [6.507, 5.121, 18.246], [3.889, 1.056, 10.22], [5.04, 3.543, 15.735], [8.355, 10.285, 17.042], [3.919, 9.28, 11.661], [6.463, 6.239, 12.001], [4.191, 10.572, 13.989], [3.957, 4.823, 16.236], [9.945, 6.552, 20.649], [3.816, 8.078, 20.026], [2.769, 1.559, 12.592], [9.815, 9.329, 18.116], [4.954, 7.874, 13.865], [4.615, 5.563, 19.983], [4.109, 0.556, 11.809], [4.396, 2.735, 14.292], [7.398, 6.506, 17.427], [6.465, 7.14, 16.163], [7.361, 1.683, 15.386], [5.2, 7.661, 12.059]]}, "run_times": ["melt and quench of 2 cells with the learned potential PET-MAD, 64 runs (174 atoms): 3,138 to 5,772 s each on 4 vCPUs (AMD EPYC, Intel Xeon).", "r²SCAN relaxation, 128 runs (174 atoms): 139 to 947 s each on 16 vCPUs (AMD EPYC, Intel Xeon).", "HSE06 single point, 4 runs (174 atoms): 534 to 1,585 s each on 16 vCPUs (AMD EPYC, Intel Xeon)."]}